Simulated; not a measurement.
{"material": "amorphous SiO₂/largely crystalline HfO₂ with an oxide layer of 75% Ti and 25% Hg", "family": "dipole layers between amorphous silica and largely crystalline hafnia", "design": {"dopant": "Ti", "codopant": "Hg", "share": 25}, "added_cations_1e14_per_cm2": {"Hg": 1.81, "Ti": 5.44}, "method": "Learned potentials made this structure. NEP89 quenched the two films, and PET-MAD relaxed them, and then, with every mass set to 25 u, melted the middle of the stack at 5000 K, held it at 3200 K for 4.5 ps, cooled it to 1400 K in 9 ps and then to 100 K, and relaxed it. r²SCAN at 500 eV (PAW, Γ point, dipole correction) then relaxed it for up to 12 steps, towards 0.12 eV/Å. Atoms tagged 0 stayed where the potentials put them, and those tagged 2 moved as one body. The undoped stacks' and crystalline oxides' values were calculated beforehand in the DFT code, with the same PAW files. A threshold shift is the vacuum step of a blank, which is the same stack with a layer of HfO₂, less this stack's.", "check_against_measurements": "This method missed its check: for six elements, differences between mean shifts were 0.32 V off, where 0.25 was allowed and predicting no change gives 0.44. That supports a large change's direction, and not its size. The other quantities are unchecked. No measured shift was compared for Hg. Measured with Ti alone, in other stacks: about +0.25 V for 1 nm of its oxide (Maeng et al., Applied Physics Letters 96, 082905, 2010).", "limits": "There is no silicon channel, gate metal or fixed charge, and the layer was put at the interface by hand. The potentials have no explicit long-range electrostatics. PET-MAD's energies favour large dipoles more than r²SCAN's do, so it probably exaggerates differences between layers. The slab's free faces can set its gap. The melt's height is fixed by an assumed volume for each oxide, which the added thickness mostly repeats.", "note": "This is one small glass. Its step scatters from glass to glass by 0.6 to 1.2 V, depending on the layer, so only the mean of many is a prediction. A state's shares are as the DFT code divides it among the atoms, and another division would give other shares.", "zero_of_the_shifts": "The blank only adds HfO₂ to HfO₂, which should shift nothing, yet its vacuum step lies 0.26 ± 0.05 V from that of the stack with no layer, for an unknown cause. So the zero of these shifts is unsure by about that much, and those from the blank were mostly more negative than the measured ones.", "threshold_shift_of_all_cells_V": {"mean": -0.39, "standard_error": 0.068, "cells": 112, "mean_from_the_stack_with_no_layer": -0.12}, "r2SCAN": {"vacuum_step_hafnia_less_silica_eV": 0.025, "slab_gap_eV": 2.181, "highest_filled_state_shares": {"O": 0.94, "Si": 0.0, "Hf": 0.04, "Ti": 0.02, "Hg": 0.0}, "lowest_empty_state_shares": {"O": 0.5, "Si": 0.04, "Hf": 0.01, "Ti": 0.02, "Hg": 0.42}, "threshold_shift_V": -1.414, "largest_force_left_eV_per_angstrom": 0.064, "dopants": {"Hg": {"effective_coordination_number": 2.58, "oxygen_bond_angstrom": 2.106, "share_of_its_oxygens_on_Si": 0.8, "share_of_its_oxygens_on_Hf": 0.4}, "Ti": {"effective_coordination_number": 4.51, "oxygen_bond_angstrom": 1.877, "share_of_its_oxygens_on_Si": 0.16, "share_of_its_oxygens_on_Hf": 0.8}}, "Si_O_Si_bridges": 44, "oxygens_on_one_Si": 8, "O_O_bonds": 0}, "structure_from_the_learned_potentials": {"cell_angstrom": [10.5, 10.5, 29.0], "elements": "O O O Si O O Si Si O O O O O O Si O O Si Si O O O Si O O Si Si Si Si O O O Si Si O O O O O O O O O Si O Si O O O O O O Si Si Si O Si O Si O Si O O Si O Si Si O O O O O O O Hf O O O Hf O O O Hf O O O O Hf Hf Hf O Hf Hf Hf O Hf Hf O Hf O Hf Hf O O O Hf Hf O O O O O Hf O O O Hf O O O Hf Hf O Hf O Hf Hf O O O O O O O O O Hf O O O O O O O Ti Ti Hg O O O Ti O O Ti O Hg O O Ti O Ti O O O O O", "tags": "0010101110110011100001100000111101010111100011001100110001111111000011002121222112111212221121211121112122122111121222122221211111122211222212121111111111111111111111", "positions_angstrom": [[1.993, 1.491, 8.882], [4.124, 2.274, 7.485], [7.673, 7.927, 14.106], [9.264, 4.665, 5.96], [8.922, 9.12, 10.262], [5.684, 2.677, 5.453], [5.013, 10.16, 9.485], [3.71, 3.67, 11.181], [8.182, 1.003, 10.231], [8.797, 4.752, 7.515], [5.363, 8.182, 12.107], [1.091, 5.792, 9.841], [2.145, 7.383, 7.945], [10.11, 0.345, 8.637], [5.783, 5.425, 10.178], [0.4, 10.472, 11.535], [3.695, 3.552, 9.584], [0.971, 0.713, 7.874], [4.201, 2.12, 5.879], [4.209, 0.537, 5.517], [8.827, 8.846, 5.97], [4.199, 2.307, 11.884], [8.698, 10.348, 9.235], [0.707, 1.694, 6.591], [6.186, 9.282, 5.949], [2.077, 8.446, 6.712], [9.853, 7.606, 6.28], [4.667, 9.713, 6.337], [5.598, 1.613, 11.417], [4.944, 4.731, 11.369], [8.792, 4.575, 14.042], [6.521, 4.61, 9.032], [0.854, 7.152, 8.909], [9.9, 3.795, 13.106], [7.365, 2.613, 7.584], [4.942, 6.748, 9.72], [4.688, 10.034, 7.926], [3.942, 9.814, 10.717], [3.76, 9.707, 13.559], [0.741, 8.201, 10.184], [5.784, 0.296, 12.325], [10.065, 7.369, 7.906], [2.804, 2.816, 5.306], [7.881, 3.848, 8.502], [5.476, 1.167, 9.847], [8.296, 2.408, 10.965], [1.689, 9.894, 7.317], [1.978, 3.761, 7.583], [2.213, 4.032, 11.579], [6.94, 6.474, 10.92], [3.549, 8.567, 6.036], [7.71, 10.076, 7.973], [4.626, 9.634, 12.241], [1.333, 5.421, 11.436], [2.926, 2.761, 8.452], [8.186, 3.61, 5.287], [1.425, 3.113, 6.197], [6.2, 9.054, 9.785], [9.136, 8.703, 14.144], [2.4, 9.52, 16.068], [5.86, 7.756, 10.646], [9.294, 2.598, 12.186], [6.799, 2.683, 11.551], [10.267, 9.03, 11.211], [9.304, 6.249, 5.544], [7.235, 2.443, 5.962], [7.643, 9.903, 6.363], [7.726, 0.898, 5.671], [8.704, 3.491, 9.827], [2.146, 7.025, 15.305], [0.268, 4.088, 5.627], [0.856, 7.983, 5.728], [8.298, 4.846, 23.66], [6.556, 6.87, 18.559], [1.753, 3.093, 23.284], [8.894, 0.328, 17.632], [8.295, 1.347, 23.656], [0.282, 10.094, 21.899], [9.668, 8.344, 22.186], [1.623, 4.764, 19.6], [1.567, 1.465, 19.758], [0.28, 3.096, 21.897], [5.513, 4.954, 18.557], [6.908, 1.567, 19.433], [9.53, 4.882, 20.054], [3.005, 10.101, 21.701], [4.141, 4.835, 20.085], [1.754, 10.094, 23.286], [1.754, 6.593, 23.28], [7.005, 6.594, 23.288], [0.132, 4.514, 16.293], [2.897, 3.092, 19.521], [4.42, 8.346, 22.183], [2.441, 10.04, 19.657], [3.048, 8.346, 23.652], [5.105, 8.275, 18.219], [8.241, 6.484, 19.566], [5.423, 8.311, 16.192], [7.001, 3.093, 23.285], [4.212, 8.192, 20.075], [8.125, 3.187, 19.534], [1.563, 3.154, 15.682], [0.605, 1.345, 23.713], [0.898, 10.138, 18.188], [3.048, 4.843, 23.651], [9.668, 1.344, 22.185], [8.174, 10.276, 19.47], [5.857, 8.348, 23.713], [5.53, 3.093, 21.895], [4.04, 6.454, 18.053], [3.854, 9.986, 18.241], [4.101, 1.323, 20.031], [5.221, 1.094, 18.319], [3.007, 6.596, 21.697], [1.178, 6.596, 17.941], [5.532, 6.596, 21.898], [4.415, 1.343, 22.185], [0.607, 4.847, 23.71], [9.104, 5.83, 17.816], [8.256, 10.094, 21.702], [7.003, 10.094, 23.285], [9.666, 4.845, 22.185], [8.298, 8.344, 23.658], [8.457, 4.377, 16.334], [0.607, 8.342, 23.711], [2.644, 6.598, 19.588], [1.111, 8.093, 16.555], [10.039, 8.142, 15.372], [8.974, 10.289, 14.422], [9.463, 1.342, 19.99], [6.907, 4.824, 20.025], [8.255, 6.594, 21.702], [0.282, 6.594, 21.891], [5.856, 4.844, 23.71], [7.088, 3.823, 17.759], [9.616, 3.161, 18.146], [4.419, 4.844, 22.181], [5.854, 1.344, 23.711], [3.001, 3.09, 21.698], [3.047, 1.346, 23.661], [4.508, 3.11, 18.209], [8.252, 3.098, 21.701], [8.926, 8.389, 19.876], [5.534, 10.095, 21.892], [6.186, 7.139, 15.096], [3.607, 0.045, 15.289], [7.949, 6.0, 12.773], [10.385, 4.991, 12.076], [2.844, 4.416, 14.798], [9.785, 8.332, 12.64], [3.015, 6.062, 14.122], [2.535, 1.457, 14.683], [4.819, 6.438, 14.14], [0.317, 1.377, 18.322], [8.246, 2.466, 15.635], [1.36, 0.724, 13.13], [6.993, 5.718, 15.829], [6.428, 9.779, 18.606], [9.091, 0.953, 15.905], [1.741, 2.935, 17.751], [0.242, 4.867, 18.234], [0.285, 1.473, 16.257], [4.845, 0.866, 16.297], [0.501, 3.069, 13.96], [1.637, 8.271, 19.92], [2.152, 6.393, 12.43]]}, "structure_after_r2SCAN": {"cell_angstrom": [10.5, 10.5, 29.0], "elements": "O O O Si O O Si Si O O O O O O Si O O Si Si O O O Si O O Si Si Si Si O O O Si Si O O O O O O O O O Si O Si O O O O O O Si Si Si O Si O Si O Si O O Si O Si Si O O O O O O O Hf O O O Hf O O O Hf O O O O Hf Hf Hf O Hf Hf Hf O Hf Hf O Hf O Hf Hf O O O Hf Hf O O O O O Hf O O O Hf O O O Hf Hf O Hf O Hf Hf O O O O O O O O O Hf O O O O O O O Ti Ti Hg O O O Ti O O Ti O Hg O O Ti O Ti O O O O O", "tags": "0010101110110011100001100000111101010111100011001100110001111111000011002121222112111212221121211121112122122111121222122221211111122211222212121111111111111111111111", "positions_angstrom": [[1.993, 1.491, 8.882], [4.124, 2.274, 7.485], [7.588, 7.89, 13.929], [9.264, 4.665, 5.96], [8.93, 9.066, 10.216], [5.684, 2.677, 5.453], [5.003, 10.189, 9.478], [3.726, 3.754, 11.168], [8.114, 0.948, 10.201], [8.797, 4.752, 7.515], [5.395, 8.194, 12.05], [1.065, 5.782, 9.79], [2.145, 7.383, 7.945], [10.11, 0.345, 8.637], [5.802, 5.493, 10.101], [0.346, 10.442, 11.503], [3.676, 3.572, 9.576], [0.971, 0.713, 7.874], [4.201, 2.12, 5.879], [4.209, 0.537, 5.517], [8.827, 8.846, 5.97], [4.179, 2.398, 11.9], [8.702, 10.32, 9.228], [0.707, 1.694, 6.591], [6.186, 9.282, 5.949], [2.077, 8.446, 6.712], [9.853, 7.606, 6.28], [4.667, 9.713, 6.337], [5.534, 1.644, 11.425], [4.971, 4.807, 11.293], [8.759, 4.507, 13.88], [6.527, 4.636, 8.98], [0.854, 7.152, 8.909], [9.867, 3.728, 12.961], [7.365, 2.613, 7.584], [4.981, 6.823, 9.63], [4.688, 10.034, 7.926], [3.916, 9.771, 10.652], [3.649, 9.618, 13.445], [0.771, 8.207, 10.157], [5.688, 0.309, 12.306], [10.065, 7.369, 7.906], [2.804, 2.816, 5.306], [7.881, 3.848, 8.502], [5.386, 1.212, 9.849], [8.247, 2.348, 10.932], [1.689, 9.894, 7.317], [1.978, 3.761, 7.583], [2.248, 4.142, 11.578], [6.98, 6.527, 10.817], [3.549, 8.567, 6.036], [7.71, 10.076, 7.973], [4.579, 9.606, 12.18], [1.259, 5.439, 11.395], [2.926, 2.761, 8.452], [8.186, 3.61, 5.287], [1.425, 3.113, 6.197], [6.238, 9.14, 9.78], [9.034, 8.683, 14.014], [2.209, 9.546, 15.823], [5.904, 7.807, 10.583], [9.265, 2.473, 12.131], [6.769, 2.674, 11.52], [10.266, 8.989, 11.182], [9.304, 6.249, 5.544], [7.235, 2.443, 5.962], [7.643, 9.903, 6.363], [7.726, 0.898, 5.671], [8.683, 3.448, 9.816], [1.974, 7.112, 15.279], [0.268, 4.088, 5.627], [0.856, 7.983, 5.728], [8.112, 4.727, 23.377], [6.376, 6.761, 18.283], [1.568, 2.974, 23.001], [8.733, 0.251, 17.37], [8.11, 1.228, 23.372], [0.096, 9.976, 21.616], [9.482, 8.225, 21.902], [1.456, 4.631, 19.326], [1.385, 1.33, 19.505], [0.094, 2.977, 21.614], [5.347, 4.839, 18.274], [6.761, 1.451, 19.182], [9.355, 4.78, 19.769], [2.819, 9.982, 21.418], [3.966, 4.729, 19.796], [1.568, 9.975, 23.003], [1.568, 6.474, 22.997], [6.819, 6.475, 23.005], [-0.019, 4.4, 16.084], [2.74, 2.965, 19.264], [4.234, 8.227, 21.899], [2.312, 9.949, 19.38], [2.862, 8.227, 23.369], [4.942, 8.168, 17.958], [8.047, 6.376, 19.293], [5.291, 8.271, 15.943], [6.815, 2.974, 23.002], [4.029, 8.1, 19.792], [7.966, 3.072, 19.261], [1.487, 3.106, 15.516], [0.42, 1.226, 23.429], [0.729, 10.022, 17.888], [2.863, 4.724, 23.367], [9.482, 1.225, 21.902], [8.019, 10.153, 19.201], [5.671, 8.229, 23.429], [5.344, 2.974, 21.611], [3.867, 6.348, 17.768], [3.698, 9.895, 17.929], [3.92, 1.19, 19.758], [5.099, 0.988, 18.076], [2.821, 6.477, 21.413], [0.969, 6.482, 17.715], [5.347, 6.477, 21.615], [4.23, 1.224, 21.902], [0.421, 4.728, 23.427], [8.905, 5.735, 17.545], [8.07, 9.976, 21.418], [6.818, 9.975, 23.001], [9.48, 4.726, 21.902], [8.113, 8.225, 23.375], [8.299, 4.295, 16.081], [0.422, 8.223, 23.428], [2.485, 6.465, 19.302], [0.902, 8.215, 16.553], [9.865, 8.222, 15.326], [8.824, 10.273, 14.132], [9.302, 1.224, 19.715], [6.73, 4.706, 19.74], [8.069, 6.475, 21.419], [0.097, 6.475, 21.607], [5.67, 4.725, 23.426], [6.93, 3.71, 17.481], [9.47, 3.03, 17.895], [4.233, 4.725, 21.897], [5.668, 1.225, 23.428], [2.816, 2.971, 21.414], [2.861, 1.227, 23.377], [4.351, 2.987, 17.956], [8.066, 2.979, 21.417], [8.767, 8.269, 19.588], [5.349, 9.976, 21.609], [6.029, 7.096, 14.845], [3.527, -0.007, 15.158], [7.991, 6.013, 12.676], [10.295, 4.9, 11.886], [2.735, 4.482, 14.816], [9.778, 8.245, 12.575], [2.8, 6.13, 14.108], [2.529, 1.46, 14.554], [4.614, 6.444, 13.947], [0.134, 1.302, 18.067], [8.101, 2.4, 15.353], [1.326, 0.676, 13.074], [6.843, 5.648, 15.529], [6.27, 9.65, 18.378], [8.938, 0.892, 15.646], [1.604, 2.752, 17.525], [0.063, 4.81, 17.998], [0.129, 1.404, 15.984], [4.862, 0.79, 16.07], [0.554, 3.074, 13.738], [1.488, 8.174, 19.516], [1.904, 6.48, 12.427]]}, "run_times": ["melt and quench of 2 cells with the learned potential PET-MAD, 64 runs (166 atoms): 3,304 to 5,383 s each on 4 vCPUs (AMD EPYC, Intel Xeon).", "r²SCAN relaxation, 123 runs (166 atoms): 114 to 1,283 s each on 16 vCPUs (AMD EPYC, Intel Xeon).", "HSE06 single point, 4 runs (166 atoms): 434 to 530 s each on 16 vCPUs (AMD EPYC)."]}